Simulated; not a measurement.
{"formula": "SrHfSi2O7", "space_group": "C2", "property": "Raman spectrum", "method": {"name": "harmonic modes at Γ, from force constants, Born charges and Raman tensors by perturbation theory in r²SCAN, with Placzek's formula for a powder's areas at 532 nm and 300 K, off resonance", "program": "The DFT code, with our own scripts for the modes, their symmetries and their areas", "known_error": "In our tests on 40 insulators, half of 110 measured Raman lines were met within 1.4%, and nine in ten within 7%; the line of largest area was the one that is measured strongest in 8 of 10 crystals (whose spectra we took from memory), and no efficiency was set against a measured one."}, "notes": ["Strongest means of largest area. Widths aren't calculated, and a narrow line may stand taller.", "Only a few kinds of bond are examined in naming a mode's motion, so it may also stretch others.", "Stability away from Γ wasn't calculated.", "The values leave out spin–orbit coupling.", "The remaining notes are on the crystal's structure and ground state.", "The gap in r²SCAN is typically 20 to 30% too narrow, by our tests."], "caution": "Some of these results are doubtful; see the notes after them.", "structure": {"cell": {"a": 7.023, "b": 8.707, "c": 4.674, "beta": 100.18}, "sites": [["Sr", "2a", 0, 0, 0], ["Hf", "2a", 0, 0.5993, 0], ["Si", "4c", 0.2095, 0.2749, 0.4256], ["O", "2b", 0, 0.2101, 0.5], ["O", "4c", 0.1361, 0.7794, 0.276], ["O", "4c", 0.1737, 0.436, 0.2461], ["O", "4c", 0.2218, 0.6428, 0.7806]], "relaxed_in": "r²SCAN", "starting_structure": "a calculated one from the Open Quantum Materials Database"}, "values": {"lines_allowed_by_symmetry": 30, "strongest_line_cm-1": 438, "strongest_line_percent_of_area": 9, "strongest_line_efficiency_1e-9_per_cm_per_sr": 9.9, "total_efficiency_1e-9_per_cm_per_sr": 120, "lines": [{"frequency_cm-1": 54, "symmetry": "B", "area_percent_of_strongest": 23, "kinetic_energy_and_motion": "Sr 73%, Hf 17%"}, {"frequency_cm-1": 140, "symmetry": "B", "area_percent_of_strongest": 23, "kinetic_energy_and_motion": "Sr 39%, O 36%, Hf 18%"}, {"frequency_cm-1": 140, "symmetry": "A", "area_percent_of_strongest": 61, "kinetic_energy_and_motion": "Sr 42%, O 36%, Hf 16%"}, {"frequency_cm-1": 174, "symmetry": "A", "area_percent_of_strongest": 63, "kinetic_energy_and_motion": "O 83%; bends Si₂O₇ groups"}, {"frequency_cm-1": 180, "symmetry": "B", "area_percent_of_strongest": 9, "kinetic_energy_and_motion": "O 73%, Sr 21%; bends Si₂O₇ groups"}, {"frequency_cm-1": 209, "symmetry": "B", "area_percent_of_strongest": 28, "kinetic_energy_and_motion": "O 80%; turns Si₂O₇ groups"}, {"frequency_cm-1": 210, "symmetry": "A", "area_percent_of_strongest": 22, "kinetic_energy_and_motion": "O 62%, Hf 32%"}, {"frequency_cm-1": 229, "symmetry": "B", "area_percent_of_strongest": 13, "kinetic_energy_and_motion": "O 51%, Hf 32%"}, {"frequency_cm-1": 246, "symmetry": "B", "area_percent_of_strongest": 11, "kinetic_energy_and_motion": "O 58%, Hf 30%"}, {"frequency_cm-1": 263, "symmetry": "A", "area_percent_of_strongest": 16, "kinetic_energy_and_motion": "O 65%, Sr 23%"}, {"frequency_cm-1": 316, "symmetry": "A", "area_percent_of_strongest": 27, "kinetic_energy_and_motion": "O 82%; bends Si₂O₇ groups"}, {"frequency_cm-1": 350, "symmetry": "B", "area_percent_of_strongest": 62, "kinetic_energy_and_motion": "O 71%, Si 17%; turns Si₂O₇ groups"}, {"frequency_cm-1": 370, "symmetry": "A", "area_percent_of_strongest": 21, "kinetic_energy_and_motion": "O 88%; bends Si₂O₇ groups"}, {"frequency_cm-1": 371, "symmetry": "B", "area_percent_of_strongest": 20, "kinetic_energy_and_motion": "O 91%; bends Si₂O₇ groups"}, {"frequency_cm-1": 412, "symmetry": "B", "area_percent_of_strongest": 58, "kinetic_energy_and_motion": "O 75%, Si 24%; bends Si₂O₇ groups"}, {"frequency_cm-1": 438, "symmetry": "A", "area_percent_of_strongest": 100, "kinetic_energy_and_motion": "O 94%; bends Si₂O₇ groups"}, {"frequency_cm-1": 448, "symmetry": "B", "area_percent_of_strongest": 26, "kinetic_energy_and_motion": "O 75%, Si 22%; bends Si₂O₇ groups"}, {"frequency_cm-1": 476, "symmetry": "A", "area_percent_of_strongest": 28, "kinetic_energy_and_motion": "O 71%, Si 28%; bends Si₂O₇ groups"}, {"frequency_cm-1": 499, "symmetry": "B", "area_percent_of_strongest": 22, "kinetic_energy_and_motion": "O 68%, Si 29%; bends Si₂O₇ groups"}, {"frequency_cm-1": 539, "symmetry": "A", "area_percent_of_strongest": 25, "kinetic_energy_and_motion": "O 75%, Si 24%; bends Si₂O₇ groups"}, {"frequency_cm-1": 541, "symmetry": "A", "area_percent_of_strongest": 97, "kinetic_energy_and_motion": "O 71%, Si 29%; bends Si₂O₇ groups"}, {"frequency_cm-1": 567, "symmetry": "B", "area_percent_of_strongest": 18, "kinetic_energy_and_motion": "O 71%, Si 26%; bends Si₂O₇ groups"}, {"frequency_cm-1": 664, "symmetry": "A", "area_percent_of_strongest": 48, "kinetic_energy_and_motion": "Si 59%, O 41%; stretches Si–O symmetrically"}, {"frequency_cm-1": 860, "symmetry": "B", "area_percent_of_strongest": 42, "kinetic_energy_and_motion": "O 82%, Si 18%; stretches Si–O"}, {"frequency_cm-1": 890, "symmetry": "A", "area_percent_of_strongest": 89, "kinetic_energy_and_motion": "O 63%, Si 37%; stretches Si–O antisymmetrically"}, {"frequency_cm-1": 902, "symmetry": "B", "area_percent_of_strongest": 91, "kinetic_energy_and_motion": "O 61%, Si 39%; stretches Si–O antisymmetrically"}, {"frequency_cm-1": 939, "symmetry": "B", "area_percent_of_strongest": 14, "kinetic_energy_and_motion": "O 58%, Si 42%; stretches Si–O antisymmetrically"}, {"frequency_cm-1": 944, "symmetry": "A", "area_percent_of_strongest": 39, "kinetic_energy_and_motion": "O 67%, Si 33%; stretches Si–O antisymmetrically"}, {"frequency_cm-1": 970, "symmetry": "B", "area_percent_of_strongest": 3, "kinetic_energy_and_motion": "O 91%; stretches Si–O antisymmetrically"}, {"frequency_cm-1": 984, "symmetry": "A", "area_percent_of_strongest": 68, "kinetic_energy_and_motion": "O 79%, Si 21%; stretches Si–O"}], "optical_modes_by_where_symmetry_allows_them": {"Raman and infrared": "14A + 16B"}, "mean_electronic_permittivity": 3.12}, "ground_state": {"method": "r²SCAN", "program": "dft", "energy_above_hull_meV_per_atom": 26, "magnetic_order": "none"}, "notes_on_the_results": {"notes": ["The line at 541 cm⁻¹ is 97% as strong as the strongest, so a small error could make them change places.", "In the vibration at 438 cm⁻¹, with the largest move of an atom taken as 0.1 Å, the first-order changes of length include −0.01 to +0.04 Å for Si–O (1.61 to 1.67 Å long, and changing most at 1.67), −0.04 to +0.03 Å for Hf–O (2.05 to 2.14 Å long, and changing most at 2.05) and −0.06 to +0.05 Å for Sr–O (2.39 to 2.80 Å long, and changing most at 2.80).", "For the three strongest lines, the sites with at least 15% of the kinetic energy are: O1 (30%), O3 (26%), O4 (21%) and O2 (17%) in the A line at 438 cm⁻¹; O4 (54%) and Si (29%) in the A line at 541 cm⁻¹; Si (39%), O3 (29%) and O4 (29%) in the B line at 902 cm⁻¹. An element's sites are numbered in the structure's order.", "Polar modes are given at their transverse frequencies, with only the Raman area that is scattered within about 15 cm⁻¹ of those. Their longitudinal and oblique waves scatter at other frequencies, up to 1088 cm⁻¹, and are left out of the lines, the total and the shares.", "The remaining notes are on the crystal's structure and ground state.", "The crystal lies 26 meV per atom above another structure of this formula, one from OQMD in space group P2_1/c."]}, "run_times": {"this_property": ["r²SCAN DFPT Γ-point phonons, permittivity and Born charges with their ground state (11 atoms, 75 k-points, further k-points of its own for the field's response): 23 s on 16 vCPUs (Intel Xeon).", "r²SCAN DFPT Raman tensors and χ⁽²⁾ with their ground state (11 atoms, 36 k-points, 80-point k-mesh for the density and further k-points of its own for the field's response): 64 s on 16 vCPUs (Intel Xeon).", "Together these used 23 vCPU-minutes."]}}